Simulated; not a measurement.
{"formula": "AgAl5", "space_group": "P-3m1", "property": "Bader charges", "method": {"name": "r²SCAN, with Bader's analysis of the density", "program": "our DFT code", "known_error": "In our tests on over 100 crystals, our DFT code's and VASP's mean charges of an element differed by 0.01 e in the median, and by about 0.3 e at most, in perchlorates, where our DFT code's match a calculation with all the electrons."}, "notes": ["Sites are numbered by element in the order of the structure's list, and are given only where an element's atoms differ by 0.05 e or more.", "A Bader charge is not an oxidation state: in a salt it's usually smaller, and in an alloy it also counts how the atoms share the space.", "Our own script averages the atoms' charges, and gives any maximum of the density on a bond between two like atoms of a non-metal or metalloid to those atoms.", "Electrons between the atoms, as in an electride, count as an atom's unless the density has a maximum there."], "structure": {"cell": {"a": 2.865, "c": 13.634}, "sites": [["Ag", "1a", 0, 0, 0], ["Al", "1b", 0, 0, 0.5], ["Al", "2d", "1/3", "2/3", 0.1669], ["Al", "2d", "1/3", "2/3", 0.6672]], "relaxed_in": "r²SCAN", "starting_structure": "a calculated one from the Alexandria database"}, "values": {"mean_charges_e": {"Ag": -0.61, "Al": 0.12}, "charges_of_unlike_sites_e": {"Al1": 0.03, "Al2": 0.28, "Al3": 0.01}, "mean_basin_volumes_Å3": {"Ag": 19.0, "Al": 15.6}}, "ground_state": {"method": "r²SCAN", "program": "our DFT code", "energy_above_hull_meV_per_atom": 15, "magnetic_order": "none"}, "run_times": {"this_property": ["Our DFT code, r²SCAN single point with Bader charges (6 atoms, 972 k-points): 10 s on 4 vCPUs (AMD EPYC)."]}}